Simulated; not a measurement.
{"formula": "Ba5Rh2O9", "space_group": "P321", "property": "band gap", "method": {"name": "HSE06, without phonons or spin–orbit coupling", "program": "dft", "known_error": "In our one test on a magnet of a 4d or 5d metal HSE06's gap was about 2 eV wider than the measured one, and in 44 magnetic insulators of 3d metals it missed by 0.7 eV on average."}, "notes": ["The least direct gap is taken within one spin.", "HSE06's band edges were sought on its k-mesh, at points where the ground state's bands lie at or near their edges, and where its own levels pointed to a narrower gap. So a place that symmetry doesn't fix is usually taken from those bands, and is only rough.", "An atomic sphere holds only a third to three quarters of a 4d or 5d ion's spin.", "Coordinates of k are in the reciprocal axes of the conventional cell.", "The remaining notes are on the crystal's structure and ground state.", "Without a U, r²SCAN can turn an insulating oxide or halide with moments into a metal.", "r²SCAN can give a metal moments that are too large, or that the real one lacks, and can choose the wrong order."], "caution": "Some of these results are doubtful; see the notes after them.", "values": {"band_gap_eV": 1.14, "gap_type": "indirect, but nearly direct", "valence_top_at": "near k = (0, 0.46, 0.5)", "conduction_bottom_at": "Γ", "least_direct_gap_eV": 1.16, "least_direct_gap_at": "near k = (0, 0.46, 0.5)", "sizes_of_the_largest_moments_within_atomic_spheres_μB": {"Rh": 0.66, "O": 0.11}}, "structure": {"cell": {"a": 10.146, "c": 8.842}, "sites": [["Ba", "1a", 0, 0, 0], ["Ba", "2d", "1/3", "2/3", 0.2456], ["Ba", "3e", 0.6334, 0, 0], ["Ba", "3f", 0.673, 0, 0.5], ["Ba", "6g", 0.0331, 0.3362, 0.7375], ["Rh", "2c", 0, 0, 0.3527], ["Rh", "2d", "1/3", "2/3", 0.597], ["Rh", "2d", "1/3", "2/3", 0.8938], ["O", "3f", 0.1522, 0, 0.5], ["O", "6g", 0.0089, 0.8368, 0.2255], ["O", "6g", 0.1687, 0.6497, 0.745], ["O", "6g", 0.1777, 0.4924, 0.0221], ["O", "6g", 0.1784, 0.4996, 0.4714]], "relaxed_in": "r²SCAN", "starting_structure": "a guess, made by putting other elements into another crystal's structure, and relaxing or resizing it with learned potentials"}, "ground_state": {"method": "r²SCAN", "program": "dft", "energy_above_hull_meV_per_atom": 0, "band_gap_eV": 0.0, "magnetic_order": "ferromagnetic", "kind_of_order_is_decided_in_this_method": false}, "notes_on_the_results": {"notes": ["Both edges belong to the minority spin.", "HSE06's state is the lower of two that were found with the d or f orbitals filled differently, by 16 meV per atom.", "HSE06 can hold up moments and open a false gap in a compound of a 4d or 5d metal that is really a metal, as many ruthenates and molybdates are.", "The structure was relaxed as a metal's, since r²SCAN leaves it no gap.", "The remaining notes are on the crystal's structure and ground state.", "The magnetic order is undecided, since the lowest states are too close to rank with confidence.", "The Rh ions lie on a symmetry axis and, by a rough count from the net moment, may have their d level partly filled. Uniform strains that split it led to no clearly lower state, but no run started from a Jahn–Teller distortion that alternates from ion to ion. So r²SCAN could have missed a gap that needs such a distortion, or an order of the orbitals or charges.", "The ground state's Fermi level lies about 0.5 eV below a gap of about 1.7 eV, with 6 holes between them for every 48 atoms.", "The ground state leaves out spin–orbit coupling, which is strong on Rh, and can change or remove the moments, and with them the order and any gap."]}, "run_times": {"this_property": ["HSE06 single point with band energies (48 atoms, 12 k-points, bands at 5 k-points, spin-polarised): 21 min on 32 vCPUs (AMD EPYC).", "PBEsol+U single point, 5 runs (48 atoms, 9 k-points, spin-polarised): 33 s to 2.0 min each on 4 vCPUs (AMD EPYC), summing to 6.9 min.", "PBEsol+U search for the lowest filling of the orbitals (48 atoms, 9 k-points, spin-polarised, light settings): 6.3 min on 16 vCPUs (AMD EPYC).", "PBEsol+U single point, with its SCF unconverged, 2 runs (48 atoms, 9 k-points, spin-polarised): 13 to 19 min each on 4 vCPUs (AMD EPYC).", "PBEsol+U single point (48 atoms, 9 k-points, spin-polarised): 5.7 min on 16 vCPUs (AMD EPYC).", "HSE06 single point with band energies, 5 runs (48 atoms, 12 k-points, spin-polarised): from 5.5 min (bands at 5 k-points) to 14 min (bands at 21 k-points) on 32 vCPUs (AMD EPYC), summing to 52 min.", "Together these used 45 vCPU-hours."]}}